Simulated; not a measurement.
{"formula": "BaCu2S2", "space_group": "I4/mmm", "property": "Seebeck coefficient against doping and temperature", "of": {"carriers": "holes"}, "method": {"name": "Boltzmann equation at a constant relaxation time, on HSE06's bands with spin–orbit coupling", "program": "The DFT code and BoltzTraP2 26.3.1", "known_error": "In our tests on 16 doped crystals with gaps under 1 eV in r²SCAN, it missed 66 measured coefficients by 20 μV/K in the median, and nine in ten by under 70. Our tests had bands that were fitted to HSE06's levels at fewer k-points."}, "notes": ["Each mass is that of one parabolic band with as many holes and the same conductivity or Seebeck coefficient.", "The values without an axis are for grains of all orientations side by side.", "While one sign of carrier conducts, the coefficient depends on how the relaxation time changes with energy, and not on its length. The second set of values has scattering in proportion to the density of states, which in doped crystals missed measurements by more, nearly always falling short, and sometimes had the wrong sign.", "Doping only moves the Fermi level in the static crystal's bands, which is crude at 10²¹ per cm³. Phonon drag and polarons are left out, and whether the crystal can be so doped or so heated isn't calculated.", "The remaining notes are on the crystal's structure and ground state.", "A real form can lie above another if it is made at high pressure or temperature. DFT can also misrank two forms, as r²SCAN puts rutile above anatase, and hcp Co above bcc.", "r²SCAN puts Cu's and Ag's filled d levels too high, so such a compound's gap is typically 0.6 to 1.1 eV too narrow, and can close."], "caution": "Some of these results are doubtful; see the notes after them.", "values": {"net_doping_per_cm3": [1e+18, 1e+19, 1e+20, 1e+21], "seebeck_coefficient_microvolt_per_K": {"300 K": [637, 440, 259, 117], "600 K": [759, 560, 365, 182], "900 K": [804, 610, 412, 219]}, "seebeck_coefficient_with_scattering_by_density_of_states_microvolt_per_K": {"300 K": [514, 318, 143, 69], "600 K": [669, 472, 282, 142], "900 K": [707, 553, 358, 186]}, "seebeck_coefficient_by_axis_microvolt_per_K": {"a": {"300 K": [675, 477, 285, 122], "600 K": [772, 574, 377, 188], "900 K": [812, 618, 420, 225]}, "c": {"300 K": [581, 386, 211, 101], "600 K": [725, 527, 333, 163], "900 K": [782, 584, 387, 199]}}, "conductivity_over_relaxation_time_1e18_per_ohm_m_s": {"300 K": [0.022, 0.22, 2.1, 17], "600 K": [0.018, 0.18, 1.7, 16], "900 K": [0.016, 0.16, 1.6, 16]}, "conductivity_over_relaxation_time_by_axis_1e18_per_ohm_m_s": {"a": {"300 K": [0.02, 0.2, 2.0, 19], "600 K": [0.019, 0.19, 1.9, 18], "900 K": [0.018, 0.18, 1.8, 18]}, "c": {"300 K": [0.027, 0.26, 2.2, 13], "600 K": [0.015, 0.15, 1.4, 12], "900 K": [0.012, 0.12, 1.2, 11]}}, "undoped_seebeck_coefficient_microvolt_per_K": {"900 K": -484}, "undoped_seebeck_coefficient_with_scattering_by_density_of_states_microvolt_per_K": {"900 K": -810}, "undoped_seebeck_coefficient_by_axis_microvolt_per_K": {"a": {"900 K": -566}, "c": {"900 K": 661}}, "undoped_conductivity_over_relaxation_time_1e18_per_ohm_m_s": {"900 K": 0.0017}, "undoped_conductivity_over_relaxation_time_by_axis_1e18_per_ohm_m_s": {"a": {"900 K": 0.0024}, "c": {"900 K": 0.00035}}, "undoped_carriers_of_each_sign_per_cm3": {"900 K": 2.2e+16}, "fermi_level_below_the_valence_band_top_eV": {"300 K": [-0.11, -0.05, 0.01, 0.1], "600 K": [-0.31, -0.19, -0.07, 0.07], "900 K": [-0.52, -0.34, -0.16, 0.04]}, "conductivity_mass_in_electron_masses": {"300 K": [1.3, 1.3, 1.3, 1.6], "600 K": [1.6, 1.6, 1.6, 1.7], "900 K": [1.7, 1.7, 1.7, 1.8]}, "seebeck_mass_in_electron_masses": {"300 K": [3.0, 3.1, 3.4, 4.3], "600 K": [3.9, 3.9, 3.9, 4.1], "900 K": [3.8, 3.8, 3.8, 3.8]}, "highest_power_factor_over_relaxation_time_1e10_W_per_m_K2_s": {"300 K": 24, "600 K": 54, "900 K": 76}, "doping_at_that_power_factor_per_cm3": {"300 K": 8e+20, "600 K": 1e+21, "900 K": 1e+21}, "seebeck_coefficient_at_that_power_factor_microvolt_per_K": {"300 K": 129, "600 K": 182, "900 K": 219}, "gap_of_these_bands_eV": 1.44}, "structure": {"cell": {"a": 3.888, "c": 12.639}, "sites": [["Ba", "2a", 0, 0, 0], ["Cu", "4d", 0, 0.5, 0.25], ["S", "4e", 0, 0, 0.3599]], "relaxed_in": "r²SCAN", "starting_structure": "a calculated one from the Materials Project"}, "ground_state": {"method": "r²SCAN", "program": "dft", "energy_above_hull_meV_per_atom": 19, "magnetic_order": "none"}, "notes_on_the_results": {"notes": ["HSE06's levels were calculated at every k-point. A rough fit to them, from r²SCAN's bands, served only to choose the first of those k-points.", "The bands have a gap of 1.44 eV, against a gap of 0.73 eV in r²SCAN with spin–orbit coupling.", "Within 0.3 eV of their top, the valence bands have maxima at Γ (one valley), at Γ (one valley, 0.02 eV lower), at Γ (one valley, 0.04 eV lower) and at a point near k = (0.11, 0.11, 1) (4 valleys, 0.08 eV lower). Here k is in the reciprocal axes of the conventional cell. Valleys with a barrier of under 15 meV between them count as one. Where two bands cross, the interpolation can make the crossing look like a valley.", "The sums count the calculated bands' states within 1.2 eV of the band edges, with BoltzTraP2's limit on the Fermi function's argument (fd._FD_XMAX) set to 60. For the second set, our script finds the mean squared velocity at each energy in bins of 0.005 meV, on up to eight randomly shifted k-meshes.", "BoltzTraP2 interpolated the bands from 175 k-points that symmetry leaves distinct, and misses further points near the edges by about 1 meV. As a check, the sums were repeated with those further points in the interpolation, with other random shifts. That changes the given tables of Seebeck coefficients and conductivities by 2% or less, with a coefficient's size taken as at least 86 μV/K and at most 500.", "At 900 K and light doping, the undoped crystal's own electrons and holes shrink the second set's values. Those values then hang on the gap.", "The undoped values hang on the gap, and the coefficient above all on the assumption that electrons and holes have the same relaxation time. At 900 K they hold only for a perfect crystal, since a real one's defects can outnumber so few carriers. At 300 and 600 K so few carriers cross the gap that they aren't given.", "The highest power factor is sought among the dopings of 10¹⁷ to 10²¹ per cm³ that give the coefficient the carriers' own sign, and leave the Fermi level within 0.5 eV of the gap. At 600 and 900 K it is still rising at one of those limits.", "The remaining notes are on the crystal's structure and ground state.", "The crystal lies 19 meV per atom above another structure of this formula, one from our own calculations in space group P2_1/c.", "Another structure of this formula, a measured one (COD 1521193) in space group Pnma, lies 9 meV per atom below the crystal."]}, "run_times": {"this_property": ["r²SCAN+SOC single point with band energies, 6 runs (5 atoms, 243 k-points): from 11 s (bands at 7 k-points) to 20 s (bands at 48 k-points) on 4 vCPUs (AMD EPYC), summing to 93 s.", "r²SCAN+SOC single point with band energies (5 atoms, 243 k-points, bands at 96 k-points): 13 s on 16 vCPUs (AMD EPYC).", "Gaussian-process model of a hybrid's correction to the bands, 4 runs: 1 s each on 4 vCPUs (AMD EPYC), summing to 4 s.", "HSE06+SOC single point with band energies, 3 runs (5 atoms, 75 k-points, light settings): from 28 s (bands at 19 k-points) to 42 s (bands at 24 k-points) on 16 vCPUs (AMD EPYC), summing to 1.7 min.", "HSE06+SOC single point with band energies (5 atoms, 75 k-points, bands at 233 k-points, light settings): 9.8 min on 16 vCPUs (Intel Xeon).", "BoltzTraP2, band interpolation and Boltzmann transport, 2 runs (5 atoms, 6 bands): 20 s (175 irreducible k-points) and 20 s (203 irreducible k-points) on 4 vCPUs (AMD EPYC).", "BoltzTraP2, band interpolation and search for valleys (5 atoms, 6 bands, 175 irreducible k-points): 8 s on 4 vCPUs (AMD EPYC).", "Together these used 3.3 vCPU-hours."]}}